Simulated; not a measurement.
{"formula": "CrMnNi2", "space_group": "I4/mmm", "property": "Bader charges", "method": {"name": "r²SCAN, with Bader's analysis of the density", "program": "our DFT code", "known_error": "In our tests on over 100 crystals, our DFT code's and VASP's mean charges of an element differed by 0.01 e in the median, and by about 0.3 e at most, in perchlorates, where our DFT code's match a calculation with all the electrons."}, "notes": ["A Bader charge is not an oxidation state: in a salt it's usually smaller, and in an alloy it also counts how the atoms share the space.", "Our own script averages the atoms' charges, and gives any maximum of the density on a bond between two like atoms of a non-metal or metalloid to those atoms.", "Electrons between the atoms, as in an electride, count as an atom's unless the density has a maximum there.", "The remaining notes are on the crystal's structure and ground state.", "r²SCAN puts the magnetic metals Cr, Fe and Co too low in energy beside many of their compounds, so one that has been made can seem unstable, most of all where that element is among its competing phases.", "r²SCAN can give a metal moments that are too large, or that the real one lacks, and can choose the wrong order."], "structure": {"cell": {"a": 3.609, "c": 7.201}, "sites": [["Cr", "2a", 0, 0, 0], ["Mn", "2b", 0, 0, 0.5], ["Ni", "4d", 0, 0.5, 0.25]], "relaxed_in": "r²SCAN", "starting_structure": "a calculated one from the Alexandria database"}, "values": {"mean_charges_e": {"Cr": 0.65, "Mn": 0.43, "Ni": -0.54}, "mean_basin_volumes_Å3": {"Cr": 10.6, "Mn": 11.0, "Ni": 12.7}}, "ground_state": {"method": "r²SCAN", "program": "our DFT code", "energy_above_hull_meV_per_atom": 20, "magnetic_order": "antiferromagnetic"}, "run_times": {"this_property": ["Our DFT code, r²SCAN single point with Bader charges (8 atoms, 968 k-points, spin-polarised): 1.7 min on 4 vCPUs (AMD EPYC)."]}}